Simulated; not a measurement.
{"formula": "BiSb3Te6", "space_group": "Cm", "property": "point defect", "of": {"defect": "Bi on Sb's site", "site": ["Sb", "2a", 0.6881, 0, 0.8981]}, "method": {"name": "HSE06 supercell at one k-point, with the atoms held where r²SCAN+rVV10 left them after a search in PBEsol, and corrected for its size", "program": "VASP 6.6.1, with our DFT code for the band gap and the permittivities, and pydefect 0.10.1 for the correction", "known_error": "This sort of defect wasn't checked systematically, but donors' levels deeper than 0.1 eV were 0.3 eV from measured ones on average, and anion vacancies' 0.5 eV."}, "notes": ["An electron that might trap itself beside it wasn't sought. Only the nearest neighbours are listed, so longer bonds may be left out.", "The remaining notes are on the crystal's structure and ground state.", "The ground state's two gaps alone don't show whether spin–orbit coupling has inverted the bands.", "Without spin–orbit coupling, the gap in r²SCAN+rVV10 of a compound of Pb, Bi or Po can be far wider than the real one, as it is in PbTe and Bi₂Te₃.", "With spin–orbit coupling a gap in r²SCAN+rVV10 is usually too narrow, unless the bands are inverted, so it needn't be nearer the real one than the gap without."], "caution": "Some of these results are doubtful; see the notes after them.", "structure": {"cell": {"a": 20.88, "b": 4.313, "c": 7.473, "beta": 96.87}, "sites": [["Bi", "2a", 0, 0, 0], ["Sb", "2a", 0.1931, 0, 0.3981], ["Sb", "2a", 0.4961, 0, 0.5022], ["Sb", "2a", 0.6881, 0, 0.8981], ["Te", "2a", 0.095, 0, 0.6962], ["Te", "2a", 0.2715, 0, 0.0896], ["Te", "2a", 0.4147, 0, 0.7988], ["Te", "2a", 0.5965, 0, 0.2028], ["Te", "2a", 0.7718, 0, 0.5937], ["Te", "2a", 0.9153, 0, 0.3132]], "relaxed_in": "r²SCAN+rVV10", "starting_structure": "a calculated one from the Alexandria database"}, "values": {"host_band_gap_eV": 0.52, "stable_charges": [0], "transition_levels": []}, "ground_state": {"method": "r²SCAN+rVV10", "program": "our DFT code", "energy_above_hull_meV_per_atom": 0, "magnetic_order": "none"}, "notes_on_the_results": {"notes": ["Charges from +2 to −2 were calculated, in a supercell of 50 atoms whose images lie 11.4 Å apart. There, at one mean-value k-point, away from Γ, VASP relaxed 15 defect structures with PBEsol, and then, with r²SCAN+rVV10, the best at each charge that the defect held. A relaxation stops, often at its first step in the second functional, once it is predicted to gain under 4 meV more in the first or 8 meV in the second, and that gain is counted. One that runs out of steps may have up to 50 meV left. The size correction (after Kumagai and Oba) uses a static permittivity of 24 to 196 by axis, from our DFT code's perturbation theory with r²SCAN. That functional gives this crystal a direct gap of only 0.38 eV, so the permittivity is a rough one, from a coarse k-mesh that avoids the points of high symmetry. Of three sites it is on the one that is lowest at a charge of 0, by 0.01 and 0.01 eV in PBEsol. Its other charges were started only there, and on another site its levels may differ.", "VASP then ran HSE06 on one of the defect's structures and on the perfect cell, with the atoms held. Those are the states that were stable in r²SCAN or might become so, and the hybrid hasn't tested any other charge. The valence-band top is the perfect cell's highest level, moved by r²SCAN's step from its k-point to the true top, and the gap of 0.5 eV is HSE06's by our DFT code. These values leave out spin–orbit coupling, which narrows the ground state's gap by 0.29 eV.", "The defect is neutral at every Fermi level, with no level found in the gap. No positive state was found to be stable in the gap. No negative state was found to be stable in the gap.", "Counting from the valence-band top, the study from r²SCAN+rVV10's energies, in the same gap, has no level in the gap.", "At a charge of 0, it has 6 Te at 3.10 to 3.23 Å, where Sb had 6 Te at 3.02 to 3.16 Å."]}, "run_times": {"this_property": ["Our DFT code, r²SCAN single point, 2 runs (10 atoms): 8 s (36 k-points) and 26 s (135 k-points) on 4 vCPUs (AMD EPYC).", "Our DFT code, r²SCAN single point with band energies (10 atoms, 80 k-points, bands at 130 k-points): 25 s on 16 vCPUs (AMD EPYC).", "Our DFT code, r²SCAN single point with band energies, 3 runs (10 atoms): from 19 s (64 k-points, bands at 4 k-points) to 23 s (80 k-points, bands at 5 k-points) on 4 vCPUs (AMD EPYC), summing to 63 s.", "Our DFT code, HSE06 single point with band energies (10 atoms, 64 k-points, bands at 6 k-points): 6.8 min on 16 vCPUs (AMD EPYC).", "Our DFT code, r²SCAN DFPT permittivity and Born charges with their ground state (10 atoms, 25 k-points): 2.1 min on 16 vCPUs (AMD EPYC).", "Our DFT code, r²SCAN DFPT Γ-point phonons with their ground state (10 atoms, 25 k-points): 9.8 min on 16 vCPUs (AMD EPYC).", "pydefect, finite-size charge corrections, 12 runs: 2 to 4 s each on 4 vCPUs (Intel Xeon), summing to 30 s.", "Its runs, timed or not, include those on the perfect crystal, and the semilocal search for the defect's structures."]}}